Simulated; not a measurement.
{"formula": "Fe2MnAl", "space_group": "I4mm", "property": "phonon spectrum", "method": {"name": "harmonic phonons by finite displacements in r²SCAN", "program": "The DFT code for the forces and phonopy 4.13 for the interpolation, with our own scripts for the force constants and sums", "known_error": "In our tests on crystals that r²SCAN makes magnetic metals, the highest optical frequency at Γ, without any longitudinal shift, was typically 4% from the measured one and at worst 19% (12 crystals), but it gave a stable ferromagnet (hcp Co) a large imaginary mode in two programs."}, "notes": ["The force constants are from frozen waves at 4 distinct wavevectors, on a superlattice that is at least 7 Å across.", "The electrons are smeared by 0.15 eV, which weakens any anomaly that comes from the Fermi surface.", "The sums over the modes are given whether or not the crystal survives to each temperature, and leave out anharmonicity, thermal expansion, the electrons' part and the spins' part.", "The k-points can move a metal's low modes far: in our tests a denser mesh raised one by half in one metal, and made a large imaginary one real in another.", "An instability that the Fermi surface causes between the calculated wavevectors could be missed, as could a weak one to a uniform strain.", "The Debye temperature is that of a Debye spectrum with the same mean frequency, and can lie far from the usual one, which rests on the sound waves.", "Wavevectors q are in the reciprocal axes of the conventional cell.", "The remaining notes are on the crystal's structure and ground state.", "r²SCAN puts the magnetic metals Cr, Fe and Co too low in energy beside many of their compounds, so one that has been made can seem unstable, most of all where that element is among its competing phases.", "A non-collinear magnetic order, of which none was calculated, may be lower.", "r²SCAN can give a metal moments that are too large, or that the real one lacks, and can choose the wrong order."], "caution": "Some of these results are doubtful; see the notes after them.", "structure": {"cell": {"a": 3.622, "c": 7.716}, "sites": [["Fe", "4b", 0, 0.5, 0], ["Mn", "2a", 0, 0, 0.2472], ["Al", "2a", 0, 0, 0.7484]], "relaxed_in": "r²SCAN", "starting_structure": "a calculated one from the Materials Project"}, "values": {"has_imaginary_modes": false, "highest_frequency_cm-1": 384, "optical_frequencies_at_gamma_cm-1": [197, 202, 202, 213, 213, 216, 323, 360, 360], "frequencies_at_zone_boundary_cm-1": {"q = (1/2, 1/2, 0)": [103, 115, 119, 124, 129, 185, 188, 204, 217, 302, 365, 384], "q = (1/2, 0, 1/2)": [122, 137, 180, 185, 200, 200, 223, 238, 257, 293, 323, 330], "q = (0, 0, 1)": [134, 134, 145, 145, 182, 184, 199, 199, 219, 269, 371, 371]}, "dispersion_cm-1": {"(ζ, 0, 0)": {"ζ = 0": [0, 0, 0, 197, 202, 202, 213, 213, 216, 323, 360, 360], "ζ = 1/4*": [78, 114, 116, 166, 194, 211, 212, 222, 246, 315, 346, 347], "ζ = 1/2*": [123, 146, 181, 183, 184, 202, 235, 237, 250, 298, 321, 330], "ζ = 3/4*": [122, 151, 163, 179, 185, 196, 202, 211, 238, 280, 347, 355], "ζ = 1": [134, 134, 145, 145, 182, 184, 199, 199, 219, 269, 371, 371]}, "(ζ, ζ, 0)": {"ζ = 0": [0, 0, 0, 197, 202, 202, 213, 213, 216, 323, 360, 360], "ζ = 1/8*": [47, 57, 104, 184, 191, 201, 209, 218, 241, 319, 343, 364], "ζ = 1/4*": [77, 109, 161, 172, 177, 180, 202, 226, 255, 309, 321, 373], "ζ = 3/8*": [90, 131, 147, 148, 158, 167, 191, 199, 241, 303, 349, 381], "ζ = 1/2": [103, 115, 119, 124, 129, 185, 188, 204, 217, 302, 365, 384]}, "(0, 0, ζ)": {"ζ = 0": [0, 0, 0, 197, 202, 202, 213, 213, 216, 323, 360, 360], "ζ = 1/4*": [38, 38, 62, 195, 197, 197, 211, 211, 215, 318, 362, 362], "ζ = 1/2*": [74, 74, 119, 185, 185, 190, 206, 206, 215, 304, 366, 366], "ζ = 3/4*": [108, 108, 165, 166, 166, 185, 201, 201, 216, 283, 369, 369], "ζ = 1": [134, 134, 145, 145, 182, 184, 199, 199, 219, 269, 371, 371]}}, "density_of_states": {"bin_width_cm-1": 20, "percent_of_modes": [0, 0, 0, 1, 2, 5, 8, 8, 11, 16, 10, 8, 5, 0, 5, 3, 5, 5, 6, 0]}, "mean_frequency_cm-1": 215, "mean_frequency_by_element_cm-1": {"Fe": 183, "Mn": 201, "Al": 294}, "debye_temperature_of_the_mean_frequency_K": 413, "widest_gap_cm-1": 12, "branch_groups": [{"branches": 9, "range_cm-1": [0, 257], "kinetic_energy_percent": {"Fe": 63, "Mn": 29}}, {"branches": 3, "range_cm-1": [269, 384], "kinetic_energy_percent": {"Al": 77, "Mn": 12, "Fe": 11}}], "zero_point_energy_meV_per_atom": 40.0, "vibrational_free_energy_meV_per_atom": {"50 K": 40, "100 K": 38, "200 K": 25, "298 K": 1, "600 K": -112, "1000 K": -320}, "vibrational_entropy_J_per_K_mol_atoms": {"50 K": 1.3, "100 K": 6.8, "200 K": 18.4, "298 K": 27.0, "600 K": 43.5, "1000 K": 56.1}, "isochoric_heat_capacity_J_per_K_mol_atoms": {"50 K": 3.9, "100 K": 12.5, "200 K": 20.2, "298 K": 22.6, "600 K": 24.3, "1000 K": 24.7}, "isochoric_specific_heat_at_298_K_J_per_g_K": 0.467, "mean_on_site_force_constant_N_per_m": {"Fe": 119, "Mn": 148, "Al": 147}, "rms_displacement_along_one_axis_at_298_K_Å": null, "rms_displacement_along_one_axis_at_0_K_Å": null, "rms_displacement_by_axis_at_298_K_Å": null}, "ground_state": {"method": "r²SCAN", "program": "dft", "energy_above_hull_meV_per_atom": 80, "magnetic_order": "antiferromagnetic"}, "notes_on_the_results": {"notes": ["No mode is imaginary at the wavevectors that were calculated. Between them the interpolation dips to 11i cm⁻¹ in a few modes, which is probably its own error.", "The zone's boundary is listed only where a wave doubles the cell. The softest mode there has 66% of its kinetic energy on Mn and 31% on Al, and moves the atoms mostly perpendicular to c.", "The displacements are unsettled and may be far off, and the sums at 50 to 200 K are less sure than the rest, since they rest on the longest waves, which the interpolation makes too soft.", "The forces are those of its calculated antiferromagnetic order at 0 K.", "The dispersion's lines are in the reciprocal axes of the conventional cell, and run from Γ up to the wave that doubles the primitive cell. A point with * is interpolated, which is least sure for the lowest branches, and can make a real mode imaginary. On a superlattice under 10 Å across, a low mode with * can be off by half or more, as one was in our test of HfVGe. Here the interpolation may well make the lowest modes too soft.", "The remaining notes are on the crystal's structure and ground state.", "The crystal's structure is within 0.1 Å of space group I4/mmm.", "The crystal's relaxation began in space group Fm-3m with 4 atoms in the primitive cell, and didn't keep that symmetry.", "Another structure of this formula, one from the Materials Project in space group F-43m, lies 71 meV per atom below the crystal."]}, "run_times": {"this_property": ["r²SCAN single point, 22 runs (spin-polarised): from 55 s (8 atoms, 1,536 k-points) to 8.5 min (16 atoms, 768 k-points) on 16 vCPUs, summing to 1.7 h.", "phonopy, phonon spectrum and thermal properties from given force constants (4 atoms): 2 s on 4 vCPUs (Intel Xeon).", "phonopy, phonon density of states from given force constants (4 atoms): 2 s on 4 vCPUs (Intel Xeon).", "phonopy, phonon dispersion from given force constants (4 atoms): 1 s on 4 vCPUs (Intel Xeon).", "Together these used 28 vCPU-hours."]}}